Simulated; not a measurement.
{"formula": "TaV5Pt2", "space_group": "P-4m2", "property": "orbital make-up of the electronic states", "method": {"name": "r²SCAN, with Löwdin's projections of the states", "program": "our DFT code", "known_error": "In our tests on 61 crystals, our DFT code and VASP agreed within 0.05 eV on a centre and 1 point on a share nine times in ten, but another choice of orbitals often changes a share by 10 to 60% of itself, and typically moves a centre by 0.1 eV, or by 0.3 for an early metal's d and 0.7 for a metal's p."}, "notes": ["Our DFT code projects the states on free atoms' orbitals, made orthogonal by Löwdin's method, and our own script averages over energy, so counts and shares are approximate.", "A shell's centre is the mean energy of the middle 80% of its filled states, over all its element's atoms, and its marks are the means around their 10% and 90% points. Its count includes its share of the bonds, so a formally empty shell has one too.", "Energies are from the Fermi level, and states are counted down to −12 eV, or −17 for Ta 5d and V 3d. A shell may have gaps between its marks, so its centre is a mean and needn't be a level. Weight in a distant band can pull a mark far out, and the centre too.", "Densities of states are of both spins, and are converged to about 5%, except beside narrow peaks and in dips. Those at the Fermi level are averaged over about 0.1 eV, so beside a steep edge they take in its tail.", "The rest of the states lies in shells that aren't named, such as most elements' outer s, or in no orbital, as between the atoms. Most metals' empty p shells aren't projected on, so their neighbours' counts and shares take in part of that weight.", "These states are calculated without spin–orbit coupling, which would split Pt 5d and Ta 5d.", "The remaining notes are on the crystal's structure and ground state.", "r²SCAN can give a metal moments that are too large, or that the real one lacks, and can choose the wrong order."], "structure": {"cell": {"a": 4.854, "c": 4.917}, "sites": [["Ta", "1a", 0, 0, 0], ["V", "1d", 0, 0, 0.5], ["V", "4k", 0.2489, 0.5, 0.2565], ["Pt", "2g", 0, 0.5, 0.7475]], "relaxed_in": "r²SCAN", "starting_structure": "a calculated one from the Open Quantum Materials Database"}, "values": {"filled_shells": {"Ta 5d": {"electrons_per_atom": 4.1, "centre_eV": -2.7, "lower_mark_eV": -5.5, "upper_mark_eV": -0.8}, "V 3d": {"electrons_per_atom": 3.9, "centre_eV": -1.73, "lower_mark_eV": -4.7, "upper_mark_eV": -0.4}, "Pt 5d": {"electrons_per_atom": 8.7, "centre_eV": -4.7, "lower_mark_eV": -5.5, "upper_mark_eV": -2.7}}, "states_at_the_fermi_level_per_eV_per_atom": 0.89, "mean_states_per_eV_per_atom_in_ranges_from_the_fermi_level": {"−1.5 to 0 eV": 1.1, "−0.3 to 0 eV": 0.85, "0 to 0.3 eV": 0.91, "0 to 1.5 eV": 0.96}, "shares_at_the_fermi_level_percent": {"V 3d": 74, "Pt 5d": 10, "Ta 5d": 6, "the rest": 9}, "states_at_the_fermi_level_per_eV_per_atom_of_its_element": {"Ta 5d": 0.45, "V 3d": 1.06, "Pt 5d": 0.35}}, "ground_state": {"method": "r²SCAN", "program": "our DFT code", "energy_above_hull_meV_per_atom": 10, "magnetic_order": "antiferromagnetic"}, "notes_on_the_results": {"notes": ["Within 1.5 eV of the Fermi level the density of states, per eV and atom and averaged over about 0.1 eV, is highest (1.72) at the lower end of that range. Within 1.5 eV of the Fermi level it is lowest (0.57) at +1.25 eV."]}, "run_times": {"this_property": ["Our DFT code, r²SCAN single point with density of states (8 atoms, 448 k-points, 14×14×14 k-mesh for the density of states, spin-polarised): 2.1 min on 16 vCPUs (AMD EPYC)."]}}